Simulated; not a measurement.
{"film": "amorphous In–Zn oxide (In:Zn = 1:2)", "defect": "two H in an oxygen vacancy", "method": "Plane-wave PAW DFT in VASP 6.6.1, with the potentials In_d, Ga_d_GW, Zn, O and H, at 450 eV, in a periodic amorphous cell of about 72 metal atoms, made self-consistent at the one k-point (¼, ¼, ¼). Each run begins with a rough one in PBEsol, which in a charged cell gives a BRMIX warning, as it starts from neutral atoms. Every run is a single point at a structure that r²SCAN relaxed in our DFT code, in a cell that a learned potential had quenched. A defect's structure is a minimum from a search about one site. It needn't be the lowest there, nor its charge the stable one. The cell has one defect for about 100 O, and a uniform background cancels any charge. Its O are matched to the perfect film's by the least movement, which also names any vacant site, and a distance from the defect is from the nearest of that site and its H. r²SCAN and LAK are meta-GGAs, and HSE06 is a screened hybrid. A shift is a core electron's binding energy, as XPS sees it, less its element's mean in the perfect cell. An initial-state shift has no hole, and is that of the depth of r²SCAN's 1s level, for the metals too. A shift with the hole comes from the cost in total energy of taking an electron from one atom's O 1s, In 3d, Ga 2p or Zn 2p shell and out of the cell, while the valence electrons relax, without spin, and the atoms and the other core electrons are held. That cost less the 1s level's depth is set against its mean over eight O, or two atoms of that metal, drawn at random from the perfect cell, and the difference is added to the initial-state shift. A defect's cell is aligned with the perfect one on the levels of the half of the atoms that lie furthest from the defect. The atoms described are any hydroxyl's O, the nearest metal to any H on metal and, where electrons are trapped, the nearby metal or pair of metals whose spheres gain most s electrons in r²SCAN. Beside an H, those must also match the metals that hold the electrons in our DFT code. If that leaves no O or no metal, the most changed one is added, which is that within 4 Å whose 1s level the defect moves most, up or down. In, Ga and Zn count as bonded to O within 2.65, 2.35 and 2.5 Å, and to H within 2.45, 2.2 and 2.25, and H to O within 1.3.", "film's_making": "The film is modelled by 7 cubic, periodic and stoichiometric cells of 156 atoms, with no surface and no hydrogen of their own. A learned potential cooled each from a melt, at 10 K/ps from 1,900 to 700 K, at no pressure. 1 more of this film's cells was dropped for beginning to crystallise. r²SCAN relaxed the cells to zero pressure, though a cube keeps a shear stress of about 1 GPa, and aged them: it put a vacancy (neutral, and +2) or a proton at each O, or a hydride beside each metal atom, relaxed, undid that and relaxed again, and kept any form that was over 0.04 eV lower with no O–O or metal–metal bond. A wider search can still find lower ones. A sputtered or ALD film isn't made so, and its structure may differ.", "known_errors": "An initial-state shift can have the wrong sign beside a defect: in our first 450 or so defects, r²SCAN's hole added 0.4 to 1.0 eV at a hydroxyl, and took 0.3 to 1.0 eV from a metal with trapped electrons, 0.2 ± 0.1 from a hydride's metal and 0.1 ± 0.2 from an O beside a vacancy. Beside a charged defect that was alone, with no free carriers, the shifts would be roughly 0.2 eV higher for each positive charge and lower for each negative one, which can be 100% of them, and that isn't added. The few drawn atoms leave the zero of the shifts with a hole unsure by about 0.04 eV, or 8% of a shift of 0.5 eV. In five defects' cells, a cutoff of 600 eV or four k-points moved r²SCAN's shifts by at most 0.01 eV, or 2% of their mean size. Between gases, such shifts were within about 5% of those of PySCF with all electrons, though each metal had only two or three gases. No larger cell was tried, and no second code has repeated a film.", "lab_check": "Against hydroxyls' measured O 1s shifts in eight crystalline hydroxides and oxyhydroxides, r²SCAN's were 14% (0.16 eV) off on average, mostly too small, which passes our bar of 25%. LAK's and HSE06's were 12% off. In amorphous InGaZnO₄, ZnGa₂O₄ and ZnAl₂O₄, seven separations of O 1s from a metal's line, less the same in that metal's own oxide, were 92% (0.23 eV) off in r²SCAN, which misses that bar, though the sources themselves scatter by 0.1 to 0.3 eV. The shifts of metal–metal bonds in GaSe and InSe had the right sign and were 33% too small, but are too few for a test. No shift at a vacancy or a hydride was checked.", "series": "XPS shifts: pairs of H in oxygen vacancies in amorphous In–Zn oxide (In:Zn = 1:2)", "cell": {"name": "cell 4, site 146", "atoms_with_no_defect": "In24 Zn48 O84", "side_Å": 12.48, "film's_density_g/cm³": 6.17}, "charge": "+2", "hydrogen_is": "one H on metal and a hydroxyl", "metals_about_the_vacant_site_in_the_perfect_film": "In2Zn", "atoms_within_4_Å_of_the_defect_or_described_below,_by_their_numbers_in_this_cell,_xyz_in_Å": "the vacant site: 0.18 -0.22 -0.42; H 155: 0.00 0.00 0.00; H 156: 0.60 0.90 -2.74; O 153: -0.30 1.29 -2.64; Zn 66: 1.11 1.13 0.45; O 142: 2.23 0.34 -3.15; In 13: -1.58 0.35 -1.19; In 20: 0.41 -2.12 0.23; O 138: -1.28 -2.05 -0.99; Zn 41: -1.30 0.52 -4.20; Zn 27: 2.69 2.19 -2.75; O 92: 2.46 -1.84 -0.31; Zn 51: 1.78 -1.44 -3.74; O 127: 2.48 1.69 -0.80; O 77: -0.14 -1.43 -4.18; O 128: 1.93 0.43 2.07; O 136: -3.07 -0.35 0.27; O 145: 0.65 2.84 1.20; In 17: 3.25 -0.22 -1.38; O 115: 0.55 -2.18 2.31; O 82: -2.33 2.29 -0.64; O 126: 1.98 3.92 -3.04; O 116: -2.45 -0.51 -2.91; Zn 60: 0.23 4.45 -2.45; Zn 67: -1.11 3.42 0.39; Zn 32: -2.92 -0.84 2.11; O 72: 0.10 3.22 -5.59; O 75: -0.82 0.30 -6.14; In 8: -1.47 -2.56 -3.06; Zn 42: 1.94 -1.11 3.23; Zn 35: 0.52 1.53 5.81; Zn 70: -3.30 -2.17 -0.56", "atoms": [{"line": "O 1s of atom 153", "is": "a hydroxyl's O", "neighbours_(and_how_many_O_each_metal_has)": "Zn at 2.00 Å (5 O), In at 2.15 Å (5 O); H at 0.987 Å", "from_the_defect_Å": 0.99, "in_the_perfect_film": "Zn at 2.01 Å (4 O), Zn at 2.04 Å (5 O), Zn at 2.09 Å (4 O), In at 2.21 Å (5 O)", "moved_from_there_Å": 0.52, "initial-state_shift_in_r²SCAN_eV": 0.16, "of_which_the_change_from_the_perfect_film_eV": 0.29, "shift_with_the_hole_eV": {"r²SCAN": 0.85, "LAK": 1.0, "HSE06": 0.87}}, {"line": "Zn 2p of atom 66", "is": "the nearest metal to an H on metal", "neighbours": "O at 1.93, 1.94 and 1.95 Å; H at 1.65 Å; nearest metal In at 2.91 Å", "from_the_defect_Å": 1.65, "in_the_perfect_film": "O at 1.88, 1.94, 1.95 and 1.96 Å; nearest metal In at 2.87 Å", "moved_from_there_Å": 0.12, "initial-state_shift_in_r²SCAN_eV": 0.7, "of_which_the_change_from_the_perfect_film_eV": 1.14, "shift_with_the_hole_eV": {"r²SCAN": 0.36, "LAK": 0.32, "HSE06": 0.38}}], "other_atoms_within_4_Å": {"columns": "the atom (and its neighbours), its distance from the defect in Å, its initial-state shift in r²SCAN, and the change in that from the perfect film, in eV", "rows": ["O 142 (InZn2, was In2Zn2) 1.78 -0.12 -0.22", "In 13 (5 O and 1 H, was 5 O) 2.00 0.52 0.59", "In 20 (4 O and 1 H, was 5 O) 2.03 0.76 0.74", "O 138 (In3Zn, was In2Zn) 2.41 0.65 0.80", "Zn 41 (5 O) 2.42 -0.30 -0.19", "Zn 27 (4 O) 2.46 0.09 0.30", "O 92 (In2Zn2) 2.80 0.59 0.42", "Zn 51 (4 O) 2.81 -0.04 -0.21", "O 127 (InZn3) 2.81 0.09 0.15", "O 77 (In2Zn2) 2.84 0.02 -0.08", "O 128 (InZn3) 2.86 -0.44 0.08", "O 136 (InZn3) 3.10 0.39 0.11", "O 145 (InZn3) 3.15 -0.10 0.03", "In 17 (5 O) 3.18 -0.14 -0.16", "O 115 (InZn3) 3.22 0.37 0.21", "O 82 (InZn3) 3.33 0.36 -0.06", "O 126 (InZn3) 3.34 0.48 0.28", "O 116 (In2Zn2) 3.36 0.00 -0.10", "Zn 60 (4 O) 3.59 0.31 0.28", "Zn 67 (4 O) 3.62 0.03 -0.06", "Zn 32 (4 O, was 3 O) 3.70 0.49 -0.19", "O 72 (Zn4) 3.71 0.14 0.04", "O 75 (In2Zn2) 3.74 0.31 -0.02", "In 8 (5 O) 3.90 0.29 0.08", "Zn 42 (4 O) 3.92 -0.13 0.07", "Zn 35 (4 O) 3.98 0.12 0.04", "Zn 70 (4 O) 3.99 0.52 0.39"]}, "initial-state_shifts_in_r²SCAN_of_the_cell's_82_O_other_than_a_hydroxyl's": {"mean_change_from_the_perfect_film_of_the_14_within_4_Å_eV": 0.12, "greatest_eV": {"here": 0.65, "at_the_same_sites_in_the_perfect_film": 0.56}, "number_over_+0.8_eV": {"here": 0, "at_the_same_sites_in_the_perfect_film": 0}}, "rough_addition_to_the_shifts_beside_the_defect_if_it_were_alone,_with_no_background_or_free_carriers,_as_a_point_charge_in_the_film's_calculated_static_permittivity_eV": 0.38, "mean_seconds_for_one_hole_on_16_vCPUs,_with_the_last_two_starting_from_r²SCAN's_orbitals": {"the start in PBEsol": 268, "r²SCAN": 522, "LAK": 705, "HSE06": 1916}, "run_times": ["r²SCAN ground state, with core levels and field gradients, in VASP, 2 runs (156 to 157 atoms): 566 to 675 s each on 16 vCPUs (AMD EPYC, Intel Xeon).", "single points with a core hole in r²SCAN, then LAK, then HSE06, in VASP, 2 runs (157 atoms): 2,827 to 3,999 s each on 16 vCPUs (AMD EPYC, Intel Xeon).", "LAK ground state, with core levels and field gradients, in VASP (157 atoms): 816 s on 16 vCPUs (AMD EPYC).", "HSE06 ground state, with core levels and field gradients, in VASP (157 atoms): 2,526 s on 16 vCPUs (AMD EPYC)."]}